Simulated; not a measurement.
{"material": "LaSi₂ on AlN(000-1)", "family": "contacts to nitride semiconductors", "design": {"semiconductor": "AlN", "face": "(000-1)", "contact": "LaSi2"}, "name": "LaSi₂ on AlN(000-1)", "semiconductor": "AlN", "semiconductor_face": "(000-1)", "contact": "LaSi2", "contact_structure": "ThSi₂ type", "contact_space_group": "I4_1/amd", "spin": "none, so any magnetic order is left out", "terminating_element": null, "segregated_element": null, "method": "Periodic cells of alternating semiconductor and contact, each with two interfaces and its own orientation of the contact, which takes the strain. The learned potential PET-MAD chose each cell's endings and arrangement. Our DFT code then relaxed all but the semiconductor's middle in r²SCAN (PAW, 480 eV). A barrier joins r²SCAN's Fermi level to the bulk's HSE06 band edges through the electrostatic potential in that middle, with spin–orbit coupling in the valence edge. It is the named face's, and the interface energy is the mean of that face's and the opposite one's. The interface energy is against the bulk semiconductor and the strained contact, whose strain energy is the learned potential's, at the chemical potentials given, which are in the middle of any range that is left free, and against the pure element for any added atoms. That with no reservoir has each cell at the potentials that favour it least, of those that the two crystals allow. A relaxation has settled once its forces are under 0.12 eV/Å and the next step promises under 0.03 eV, or once they are under 0.35 eV/Å and two steps have gained under 0.03 eV.", "check_against_measurements": {"summary": "This method failed its comparison with measurements on such contacts. Against published electron barriers of 13 contacts on GaN and AlN, it was 1.16 eV off (root mean square), though studies of n-type and p-type layers differ by more than that among themselves. Within one study, the difference between two contacts was 1.00 eV off, which is worse than the 0.42 eV of predicting none. AlGaN₂, BN, most compounds and interface energies are unchecked. That comparison came before the search was made to favour stoichiometric faces, and a rerun of most of its cases was still worse than predicting none. The calculated gaps of GaN and AlN are 3.15 and 5.61 eV, against a measured 3.43 (Liu et al., MRS Proceedings) and 6.02 (Physical Review B 82, 075208, 2010). So these values are this method's, and aren't known to be a real contact's.", "properties": {}}, "notes": ["with one cell, the barrier is that of the arrangement found, and another search could give a different one", "on this polar face the barrier is rough, as the potential's slope in the semiconductor's middle is followed in a straight line to the face", "every interface is clean and at 0 K; the search lets the outer 3 to 4 Å of each crystal mix, which for a reactive metal can take up most or all of the contact, as that may be only 11 Å thick", "the search is short and can miss the lowest arrangement, and the barriers have no image lowering or band bending", "the k-mesh is shifted to leave out the zone's centre, so states at a band's very edge aren't sampled; a negative barrier means that the Fermi level lies in the band, and its size is rough", "VASP supplied the band edges' small steps from the k-mesh to the true extrema, and the spin–orbit shift", "in choosing the cells, any more or less N than a stoichiometric face has was priced at whichever end of the semiconductor's range of chemical potentials favours it least", "the search could add or remove outer atoms, so the element that meets the contact needn't be the one that usually ends this face"], "electron_barrier_eV": 3.14, "hole_barrier_eV": 2.47, "hse06_band_gap_eV": 5.61, "interface_energy_J_per_m2": 1.6, "interface_energy_with_no_reservoir_J_per_m2": 1.77, "values_are": "means over the cells", "cells_without_a_result": 0, "barrier_standard_error_eV": 0.27, "barrier_standard_error_is": "from the 0.27 eV by which such a contact's cells usually scatter", "chemical_potentials_against_the_elements_eV": {"Al": -1.63, "N": -1.63, "La": -1.06, "Si": -0.53}, "cells": [{"contact_face": "(103)", "contact_strains_percent": [-2.8, -6.8], "area_angstrom2": 75.2, "formula": "Al81La20N81Si37", "electron_barrier_eV": 3.14, "hole_barrier_eV": 2.47, "interface_energy_J_per_m2": 1.6, "rough_electron_barrier_at_the_opposite_face_eV": 1.89, "k_mesh": [4, 4, 1], "largest_force_eV_per_angstrom": 0.055, "relaxation_settled": true, "thickest_mixed_layer_angstrom": 0.0, "contact_atoms": 57, "contact_atoms_over_3.6_angstrom_from_the_semiconductors": 43, "structure_from_the_learned_potential": {"lattice_angstrom": [[6.212, 5.38, 0.0], [-4.659, 8.069, 0.0], [3.55, 0.34, 39.074]], "species": ["La", "La", "Si", "Si", "Si", "Si", "Si", "La", "La", "La", "La", "Si", "Si", "Si", "Si", "Si", "Al", "Al", "Al", "Al", "Al", "Al", "Al", "Al", "Al", "N", "N", "N", "N", "N", "N", "N", "N", "N", "Al", "Al", "Al", "Al", "Al", "Al", "Al", "Al", "Al", "N", "N", "N", "N", "N", "N", "N", "N", "N", "Al", "Al", "Al", "Al", "Al", "Al", "Al", "Al", "Al", "N", "N", "N", "N", "N", "N", "N", "N", "N", "Al", "Al", "Al", "Al", "Al", "Al", "Al", "Al", "Al", "N", "N", "N", "N", "N", "N", "N", "N", "N", "Al", "Al", "Al", "Al", "Al", "Al", "Al", "Al", "Al", "N", "N", "N", "N", "N", "N", "N", "N", "N", "Al", "Al", "Al", "Al", "Al", "Al", "Al", "Al", "Al", "N", "N", "N", "N", "N", "N", "N", "N", "N", "Al", "Al", "Al", "Al", "Al", "Al", "Al", "Al", "Al", "N", "N", "N", "N", "N", "N", "N", "N", "N", "Al", "Al", "Al", "Al", "Al", "Al", "Al", "Al", "Al", "N", "N", "N", "N", "N", "N", "N", "N", "N", "Al", "Al", "Al", "Al", "Al", "Al", "Al", "Al", "Al", "N", "N", "N", "N", "N", "N", "N", "N", "N", "Si", "Si", "La", "La", "La", "La", "Si", "Si", "Si", "Si", "Si", "La", "La", "Si", "Si", "Si", "Si", "La", "La", "Si", "Si", "Si", "Si", "La", "La", "Si", "Si", "Si", "Si", "La", "La", "Si", "Si", "Si", "Si", "La", "La", "Si", "Si", "Si", "Si"], "cartesian_positions_angstrom": [[-2.29, 5.956, -16.285], [0.838, 8.656, -16.289], [3.864, 8.376, -15.543], [0.708, 5.716, -15.547], [2.177, 4.065, -14.749], [5.362, 6.785, -14.716], [2.687, 9.638, -13.965], [0.589, 11.897, -13.807], [-2.446, 9.136, -13.706], [2.544, 6.704, -13.255], [-0.475, 4.068, -13.216], [-2.752, 6.122, -12.766], [0.754, 9.064, -12.611], [5.476, 6.593, -12.405], [2.545, 3.836, -12.398], [-0.548, 7.018, -12.369], [1.558, 2.698, -10.327], [-3.077, 5.416, -10.316], [6.202, 5.379, -10.284], [4.656, 8.005, -10.262], [1.515, 8.138, -10.252], [0.001, 10.704, -10.231], [-0.014, 5.501, -10.196], [-1.504, 8.023, -10.201], [3.111, 5.322, -10.177], [-0.011, 3.633, -9.788], [3.12, 8.98, -9.752], [-3.088, 8.961, -9.75], [1.545, 11.647, -9.731], [1.593, 6.32, -9.692], [3.118, 3.538, -9.621], [4.647, 6.24, -9.613], [-0.016, 8.967, -9.568], [-1.584, 6.269, -9.553], [-0.001, 3.598, -7.782], [3.11, 8.973, -7.778], [-3.102, 8.965, -7.771], [1.549, 11.652, -7.76], [1.568, 6.291, -7.732], [3.107, 3.57, -7.708], [4.662, 6.268, -7.71], [-0.003, 8.969, -7.681], [-1.569, 6.275, -7.682], [-1.548, 2.701, -7.21], [1.534, 2.684, -7.203], [-4.645, 8.062, -7.195], [0.015, 5.379, -7.192], [1.57, 8.074, -7.178], [3.085, 10.746, -7.175], [3.102, 5.372, -7.175], [0.008, 10.767, -7.158], [-1.566, 8.078, -7.154], [-3.114, 5.373, -5.258], [-1.559, 8.074, -5.246], [0.005, 10.764, -5.248], [-1.551, 2.696, -5.273], [0.006, 5.376, -5.262], [1.563, 8.07, -5.257], [0.008, -0.003, -5.266], [1.545, 2.687, -5.269], [3.105, 5.378, -5.255], [1.555, 11.659, -4.685], [-3.11, 8.969, -4.688], [3.1, 3.583, -4.696], [3.11, 8.963, -4.689], [-1.554, 6.271, -4.7], [0.004, 8.965, -4.693], [4.662, 6.278, -4.706], [-0.001, 3.586, -4.696], [1.553, 6.276, -4.692], [1.553, 11.656, -2.781], [-3.106, 8.966, -2.781], [3.106, 3.586, -2.781], [3.106, 8.966, -2.781], [-1.553, 6.276, -2.781], [0.0, 8.966, -2.781], [4.659, 6.276, -2.781], [0.0, 3.586, -2.781], [1.553, 6.276, -2.781], [-3.106, 5.38, -2.193], [-1.553, 8.069, -2.193], [0.0, 10.759, -2.193], [-1.553, 2.69, -2.193], [0.0, 5.38, -2.193], [1.553, 8.069, -2.193], [0.0, 0.0, -2.193], [1.553, 2.69, -2.193], [3.106, 5.38, -2.193], [-3.106, 5.38, -0.294], [-1.553, 8.069, -0.294], [0.0, 10.759, -0.294], [-1.553, 2.69, -0.294], [0.0, 5.38, -0.294], [1.553, 8.069, -0.294], [0.0, 0.0, -0.294], [1.553, 2.69, -0.294], [3.106, 5.38, -0.294], [1.553, 11.656, 0.294], [-3.106, 8.966, 0.294], [3.106, 3.586, 0.294], [3.106, 8.966, 0.294], [-1.553, 6.276, 0.294], [0.0, 8.966, 0.294], [4.659, 6.276, 0.294], [0.0, 3.586, 0.294], [1.553, 6.276, 0.294], [1.553, 11.656, 2.193], [-3.106, 8.966, 2.193], [3.106, 3.586, 2.193], [3.106, 8.966, 2.193], [-1.553, 6.276, 2.193], [0.0, 8.966, 2.193], [4.659, 6.276, 2.193], [0.0, 3.586, 2.193], [1.553, 6.276, 2.193], [-3.106, 5.38, 2.781], [-1.553, 8.069, 2.781], [0.0, 10.759, 2.781], [-1.553, 2.69, 2.781], [0.0, 5.38, 2.781], [1.553, 8.069, 2.781], [0.0, 0.0, 2.781], [1.553, 2.69, 2.781], [3.106, 5.38, 2.781], [-3.107, 5.373, 4.678], [-1.547, 8.068, 4.677], [0.003, 10.758, 4.684], [-1.554, 2.692, 4.677], [0.008, 5.377, 4.678], [1.556, 8.064, 4.676], [-0.003, 0.003, 4.679], [1.55, 2.696, 4.676], [3.105, 5.382, 4.678], [1.558, 11.658, 5.271], [-3.105, 8.971, 5.251], [3.102, 3.592, 5.27], [3.104, 8.956, 5.291], [-1.548, 6.265, 5.257], [0.013, 8.958, 5.275], [4.649, 6.284, 5.283], [-0.008, 3.587, 5.291], [1.556, 6.278, 5.298], [-1.538, 6.258, 7.134], [-3.112, 8.981, 7.132], [3.1, 3.589, 7.164], [1.549, 11.662, 7.166], [0.021, 8.955, 7.172], [4.638, 6.288, 7.178], [3.105, 8.947, 7.188], [-0.007, 3.59, 7.192], [1.572, 6.283, 7.202], [-1.561, 8.052, 7.685], [-0.008, 10.752, 7.716], [-0.009, 0.027, 7.716], [-3.09, 5.365, 7.743], [1.545, 2.693, 7.757], [0.015, 5.392, 7.792], [3.109, 5.37, 7.815], [4.651, 8.073, 7.844], [1.571, 8.065, 7.861], [-1.567, 8.07, 9.534], [-0.004, 0.065, 9.584], [3.083, 10.799, 9.603], [-0.013, 10.744, 9.597], [1.545, 2.687, 9.648], [0.075, 5.4, 9.679], [3.114, 5.3, 9.728], [-1.498, 2.684, 9.747], [1.49, 8.053, 9.801], [1.536, 11.689, 10.086], [-1.534, 6.284, 10.199], [-0.079, 8.97, 10.212], [-3.095, 8.945, 10.228], [3.107, 3.498, 10.308], [0.027, 3.619, 10.314], [4.648, 6.255, 10.39], [3.123, 9.019, 10.438], [1.612, 6.255, 10.447], [-1.727, 6.386, 12.029], [3.326, 9.725, 12.13], [-1.591, 9.546, 12.163], [1.387, 12.321, 12.343], [3.291, 6.826, 12.501], [0.403, 4.206, 12.637], [1.294, 9.234, 13.194], [3.338, 4.058, 13.885], [0.241, 1.434, 13.894], [-2.935, 7.84, 14.694], [0.223, 10.58, 14.743], [0.071, 7.57, 15.364], [3.23, 10.267, 15.445], [2.145, 5.369, 15.327], [-0.953, 2.664, 15.404], [3.159, 7.291, 16.217], [0.055, 4.616, 16.221], [2.149, 2.368, 16.309], [5.257, 5.076, 16.334], [0.555, 10.12, 17.069], [-2.583, 7.465, 17.058], [2.05, 8.496, 17.862], [-1.071, 5.828, 17.878], [-1.122, 2.842, 18.683], [1.978, 5.529, 18.666], [-0.575, 11.326, 18.702], [-3.673, 8.637, 18.738], [5.064, 5.232, 19.508], [1.963, 2.547, 19.513], [-0.595, 8.352, 19.568], [2.506, 11.031, 19.573], [2.45, 8.048, 20.343], [-0.666, 5.378, 20.345], [3.947, 6.417, 21.161], [0.826, 3.754, 21.146], [-3.884, 8.829, 21.929], [-0.771, 11.509, 21.911], [1.343, 9.245, 22.04], [-1.799, 6.596, 21.995], [2.322, 11.208, 22.858], [-0.785, 8.546, 22.834]]}, "structure_relaxed_in_r2scan": {"lattice_angstrom": [[6.212, 5.38, 0.0], [-4.659, 8.069, 0.0], [3.677, 0.2, 39.24]], "species": ["La", "La", "Si", "Si", "Si", "Si", "Si", "La", "La", "La", "La", "Si", "Si", "Si", "Si", "Si", "Al", "Al", "Al", "Al", "Al", "Al", "Al", "Al", "Al", "N", "N", "N", "N", "N", "N", "N", "N", "N", "Al", "Al", "Al", "Al", "Al", "Al", "Al", "Al", "Al", "N", "N", "N", "N", "N", "N", "N", "N", "N", "Al", "Al", "Al", "Al", "Al", "Al", "Al", "Al", "Al", "N", "N", "N", "N", "N", "N", "N", "N", "N", "Al", "Al", "Al", "Al", "Al", "Al", "Al", "Al", "Al", "N", "N", "N", "N", "N", "N", "N", "N", "N", "Al", "Al", "Al", "Al", "Al", "Al", "Al", "Al", "Al", "N", "N", "N", "N", "N", "N", "N", "N", "N", "Al", "Al", "Al", "Al", "Al", "Al", "Al", "Al", "Al", "N", "N", "N", "N", "N", "N", "N", "N", "N", "Al", "Al", "Al", "Al", "Al", "Al", "Al", "Al", "Al", "N", "N", "N", "N", "N", "N", "N", "N", "N", "Al", "Al", "Al", "Al", "Al", "Al", "Al", "Al", "Al", "N", "N", "N", "N", "N", "N", "N", "N", "N", "Al", "Al", "Al", "Al", "Al", "Al", "Al", "Al", "Al", "N", "N", "N", "N", "N", "N", "N", "N", "N", "Si", "Si", "La", "La", "La", "La", "Si", "Si", "Si", "Si", "Si", "La", "La", "Si", "Si", "Si", "Si", "La", "La", "Si", "Si", "Si", "Si", "La", "La", "Si", "Si", "Si", "Si", "La", "La", "Si", "Si", "Si", "Si", "La", "La", "Si", "Si", "Si", "Si"], "cartesian_positions_angstrom": [[-2.33, 5.978, -16.362], [0.812, 8.691, -16.355], [3.879, 8.386, -15.593], [0.712, 5.728, -15.596], [2.193, 4.073, -14.757], [5.374, 6.781, -14.733], [2.688, 9.653, -14.019], [0.6, 11.888, -13.887], [-2.438, 9.122, -13.802], [2.555, 6.69, -13.34], [-0.451, 4.06, -13.317], [-2.712, 6.137, -12.769], [0.759, 9.053, -12.652], [5.489, 6.591, -12.381], [2.615, 3.774, -12.394], [-0.479, 6.983, -12.37], [1.559, 2.701, -10.341], [-3.076, 5.412, -10.325], [6.199, 5.384, -10.297], [4.671, 7.991, -10.267], [1.513, 8.131, -10.28], [-0.028, 10.72, -10.3], [-0.009, 5.5, -10.229], [-1.501, 8.008, -10.218], [3.118, 5.31, -10.229], [-0.009, 3.63, -9.762], [3.126, 8.97, -9.751], [-3.084, 8.954, -9.74], [1.534, 11.644, -9.739], [1.599, 6.313, -9.687], [3.112, 3.545, -9.598], [4.644, 6.232, -9.594], [-0.018, 8.979, -9.591], [-1.586, 6.259, -9.544], [0.001, 3.6, -7.799], [3.11, 8.971, -7.8], [-3.099, 8.964, -7.791], [1.544, 11.649, -7.792], [1.571, 6.288, -7.758], [3.107, 3.574, -7.721], [4.658, 6.263, -7.72], [-0.004, 8.975, -7.714], [-1.568, 6.273, -7.692], [-1.549, 2.701, -7.199], [1.533, 2.683, -7.19], [-4.643, 8.06, -7.188], [0.016, 5.381, -7.18], [1.566, 8.075, -7.179], [3.082, 10.746, -7.17], [3.099, 5.374, -7.152], [0.008, 10.767, -7.149], [-1.562, 8.078, -7.151], [-3.118, 5.372, -5.267], [-1.558, 8.074, -5.256], [0.005, 10.764, -5.256], [-1.551, 2.697, -5.28], [0.007, 5.377, -5.27], [1.56, 8.071, -5.269], [0.009, -0.004, -5.275], [1.543, 2.686, -5.276], [3.102, 5.378, -5.256], [1.554, 11.659, -4.677], [-3.109, 8.968, -4.68], [3.1, 3.582, -4.686], [3.109, 8.963, -4.683], [-1.555, 6.272, -4.694], [0.003, 8.965, -4.685], [4.663, 6.278, -4.697], [-0.001, 3.587, -4.687], [1.552, 6.28, -4.682], [1.553, 11.656, -2.781], [-3.106, 8.966, -2.781], [3.106, 3.586, -2.781], [3.106, 8.966, -2.781], [-1.553, 6.276, -2.781], [0.0, 8.966, -2.781], [4.659, 6.276, -2.781], [0.0, 3.586, -2.781], [1.553, 6.276, -2.781], [-3.106, 5.38, -2.193], [-1.553, 8.069, -2.193], [0.0, 10.759, -2.193], [-1.553, 2.69, -2.193], [0.0, 5.38, -2.193], [1.553, 8.069, -2.193], [0.0, 0.0, -2.193], [1.553, 2.69, -2.193], [3.106, 5.38, -2.193], [-3.106, 5.38, -0.294], [-1.553, 8.069, -0.294], [0.0, 10.759, -0.294], [-1.553, 2.69, -0.294], [0.0, 5.38, -0.294], [1.553, 8.069, -0.294], [0.0, 0.0, -0.294], [1.553, 2.69, -0.294], [3.106, 5.38, -0.294], [1.553, 11.656, 0.294], [-3.106, 8.966, 0.294], [3.106, 3.586, 0.294], [3.106, 8.966, 0.294], [-1.553, 6.276, 0.294], [0.0, 8.966, 0.294], [4.659, 6.276, 0.294], [0.0, 3.586, 0.294], [1.553, 6.276, 0.294], [1.553, 11.656, 2.193], [-3.106, 8.966, 2.193], [3.106, 3.586, 2.193], [3.106, 8.966, 2.193], [-1.553, 6.276, 2.193], [0.0, 8.966, 2.193], [4.659, 6.276, 2.193], [0.0, 3.586, 2.193], [1.553, 6.276, 2.193], [-3.106, 5.38, 2.781], [-1.553, 8.069, 2.781], [0.0, 10.759, 2.781], [-1.553, 2.69, 2.781], [0.0, 5.38, 2.781], [1.553, 8.069, 2.781], [0.0, 0.0, 2.781], [1.553, 2.69, 2.781], [3.106, 5.38, 2.781], [-3.112, 5.377, 4.685], [-1.551, 8.072, 4.686], [-0.001, 10.761, 4.692], [-1.559, 2.695, 4.682], [0.004, 5.381, 4.685], [1.553, 8.068, 4.682], [-0.007, 0.007, 4.686], [1.546, 2.7, 4.683], [3.101, 5.387, 4.684], [1.554, 11.663, 5.262], [-3.109, 8.977, 5.242], [3.099, 3.597, 5.259], [3.101, 8.961, 5.281], [-1.553, 6.269, 5.246], [0.01, 8.962, 5.268], [4.646, 6.289, 5.274], [-0.013, 3.591, 5.279], [1.553, 6.282, 5.288], [-1.547, 6.263, 7.135], [-3.118, 8.988, 7.136], [3.095, 3.599, 7.164], [1.541, 11.67, 7.17], [0.015, 8.961, 7.18], [4.632, 6.295, 7.181], [3.098, 8.954, 7.189], [-0.015, 3.598, 7.19], [1.568, 6.29, 7.204], [-1.568, 8.057, 7.662], [-0.015, 10.762, 7.698], [-0.016, 0.035, 7.7], [-3.101, 5.373, 7.723], [1.539, 2.705, 7.732], [0.008, 5.398, 7.767], [3.105, 5.377, 7.796], [4.645, 8.081, 7.827], [1.565, 8.073, 7.84], [-1.581, 8.08, 9.524], [-0.012, 0.079, 9.584], [3.069, 10.805, 9.597], [-0.026, 10.752, 9.597], [1.543, 2.699, 9.638], [0.064, 5.41, 9.668], [3.108, 5.315, 9.733], [-1.51, 2.69, 9.754], [1.48, 8.061, 9.806], [1.526, 11.7, 10.067], [-1.549, 6.29, 10.16], [-0.092, 8.975, 10.173], [-3.101, 8.966, 10.182], [3.098, 3.513, 10.29], [0.022, 3.628, 10.289], [4.645, 6.265, 10.368], [3.11, 9.033, 10.409], [1.599, 6.258, 10.405], [-1.739, 6.404, 11.999], [3.338, 9.72, 12.117], [-1.619, 9.538, 12.178], [1.352, 12.291, 12.344], [3.315, 6.838, 12.562], [0.402, 4.216, 12.626], [1.282, 9.233, 13.187], [3.353, 4.057, 13.918], [0.248, 1.413, 13.892], [-2.923, 7.825, 14.71], [0.201, 10.545, 14.755], [0.088, 7.565, 15.444], [3.232, 10.236, 15.486], [2.106, 5.391, 15.294], [-0.969, 2.655, 15.378], [3.162, 7.274, 16.271], [0.047, 4.602, 16.249], [2.141, 2.356, 16.355], [5.255, 5.059, 16.381], [0.568, 10.097, 17.104], [-2.567, 7.44, 17.086], [2.054, 8.462, 17.93], [-1.064, 5.794, 17.933], [-1.078, 2.796, 18.694], [2.02, 5.489, 18.706], [-0.513, 11.267, 18.756], [-3.633, 8.572, 18.778], [5.101, 5.184, 19.577], [2.0, 2.491, 19.584], [-0.564, 8.297, 19.621], [2.535, 10.975, 19.638], [2.55, 7.963, 20.399], [-0.591, 5.298, 20.413], [4.017, 6.324, 21.276], [0.886, 3.66, 21.247], [-3.772, 8.702, 22.028], [-0.643, 11.382, 22.031], [1.428, 9.135, 22.103], [-1.716, 6.497, 22.058], [2.418, 11.098, 22.955], [-0.706, 8.429, 22.94]]}}], "notes_on_the_results": {"notes": ["the search could add or remove atoms at the chemical potentials given, as if from a reservoir, and the interface energy includes what that gained; had the two crystals been their only source, with pure elements left over, the same cells would give 1.77 J/m², or less if those elements reacted in turn"]}, "run_times": ["structure search with the learned potential PET-MAD (219 atoms): 926 s on 16 vCPUs (AMD EPYC).", "r²SCAN relaxation in our DFT code (219 atoms): 362 s on 16 vCPUs (Intel Xeon).", "r²SCAN single point in our DFT code (219 atoms): 2,240 s on 16 vCPUs (Intel Xeon)."]}